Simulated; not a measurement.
{"formula": "Y2Zn17", "space_group": "R-3m", "property": "electron–phonon coupling and superconductivity", "method": {"name": "Harmonic phonons and their coupling to the electrons by linear response in r²SCAN, without spin–orbit coupling, and then the isotropic Eliashberg equations, with an assumed μ* of 0.13, the conventional value (arXiv:cond-mat/9604124), which we take at the phonons' root mean square energy", "program": "dft", "known_error": "In our tests on 39 superconductors it gave 0.3 to 5.5 times the measured transition temperature, and typically 1.3 times, on 20 its λ was typically 1.5 times the value inferred from experiment, and a few metals that hardly superconduct, or don't, got transitions of up to 12 K."}, "notes": ["The mesh of phonons stands for a supercell 11 Å wide. The electrons' smearing of 0.4 eV, with which the phonons were calculated, can hide a weak charge-density wave. For the sums over the Fermi surface, the phonons and their coupling were interpolated onto a much denser mesh.", "With an eighth of the points on the mesh for the Fermi surface, λ comes out within 1%. The full mesh's density of states is within 3% of the converged one. The phonons' own mesh wasn't refined. At q = (0, 0, 1.5) and q = (0.5, 0, 0.5) in the reciprocal axes of the cell that is given, where a distortion would double the primitive cell, the phonons are merely interpolated, so an instability there could be missed.", "A transition temperature of zero means that none was found down to 0.1 K."], "values": {"electron_phonon_coupling_lambda": 0.29, "lambda_by_the_element_that_moves": {"Y": 0.03, "Zn": 0.25}, "three_lowest_branches_share_of_lambda_percent": 10, "most_strongly_coupled_share_of_the_zone_that_gives_half_of_lambda_percent": 48, "superconducting_temperature_K": 0.0, "superconducting_temperature_at_other_mu_star_K": {"0.10": 0, "0.16": 0}, "superconducting_temperature_anisotropic_K": 0.0, "sommerfeld_coefficient_with_phonon_enhancement_mJ_per_K2_per_mol_of_formula_units": 12, "states_of_both_spins_at_fermi_level_per_eV_per_atom": 0.2, "plasma_energy_eV": 4.5, "root_mean_square_fermi_speed_1e6_m_per_s": 0.76, "coupling_weighted_logarithmic_mean_phonon_energy_meV": 14, "coupling_weighted_root_mean_square_phonon_energy_meV": 16, "lambda_times_mean_square_phonon_energy_meV2": 76, "phonon_energy_below_which_half_of_lambda_lies_meV": 15, "highest_phonon_energy_meV": 34}, "structure": {"cell": {"a": 8.854, "c": 12.968}, "sites": [["Y", "6c", 0, 0, 0.3355], ["Zn", "6c", 0, 0, 0.0992], ["Zn", "9d", 0.5, 0, 0.5], ["Zn", "18f", 0.2955, 0, 0], ["Zn", "18h", 0.1626, 0.8374, 0.4866]], "relaxed_in": "r²SCAN", "starting_structure": "a measured one from the Crystallography Open Database"}, "ground_state": {"method": "r²SCAN", "program": "dft", "energy_above_hull_meV_per_atom": 0, "magnetic_order": "none"}, "run_times": {"this_property": ["r²SCAN single point (19 atoms, 32 k-points): 9 s on 4 vCPUs (AMD EPYC).", "r²SCAN single point (19 atoms, 400 k-points): 8 s on 16 vCPUs (AMD EPYC).", "r²SCAN relaxation (19 atoms, 175 k-points, 4 steps): 8 s on 16 vCPUs (AMD EPYC).", "r²SCAN DFPT electron–phonon coupling with its ground state, Boltzmann resistivity and Eliashberg equations (19 atoms, 108 k-points, 4-point q-mesh, 2,048-point fine k- and q-mesh): 85 min on 60 vCPUs (Intel Xeon).", "Together these used 85 vCPU-hours."]}}